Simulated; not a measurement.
{"step": "cyclo[C(CH2CH3)(SiCl2)CHCHCHCH]* → (EtCp)* + SiCl2*", "abbreviations": {"EtCp": "ethylcyclopentadienyl, C7H9"}, "face": "CoSi₂(111)", "about": "Part of a network of reactions for the thermal atomic layer deposition of CoSi2 on itself. The slab was cut from the crystal at rev-vdW-DF2's lattice (a = 5.349 Å), and is 10.7 Å thick, with its lowest 50% of atoms held and Si outermost. In rev-vdW-DF2 it had the lowest surface energy of 18 endings of 9 low-index faces that aren't polar, each in its smallest cell, at chemical potentials midway between those of the film's equilibria with its two neighbouring solids. In rev-vdW-DF2's tests of this slab with Cl, CO and an adatom, a finer k-mesh than the energies' moved an energy of adsorption by up to 0.02 eV (1.6%), a wider cell (where the site was the same) by 0.01 eV (1.2%), and more held layers by 0.09 eV (7.5%), where the percentages are of those energies' mean size.", "method": "Plane-wave PAW DFT in our DFT code. rev-vdW-DF2 made the structures and vibrations, from starts that learned potentials proposed, and r²SCAN+rVV10, optB88-vdW and RPBE are single points on those structures. optB88-vdW is close kin to rev-vdW-DF2, so their agreement shows little, and RPBE has no dispersion, so it binds large fragments too weakly. A star marks what is adsorbed. Each fragment is alone in its cell on a clean face, where a film that grows is crowded and rough. Energies are electronic, with no zero-point energy unless they say so. The slab is Co48Si96, with its lowest 72 atoms held, in a cell of 1.49 nm² by 30 Å, with a dipole correction. Its k-mesh is 2×2 shifted for structures and 3×3 shifted for energies, which are extrapolated from a Gaussian smearing of 0.2 eV. Each energy had a search for lower electronic states. rev-vdW-DF2's also tested for a magnet, and the other methods have spin only where it found one. Wavenumbers are with the slab held still, so by the reduced mass the stretch of a bond to one of its atoms is too low, by up to about half where that atom is much the lighter. Reactants and products are each at their lowest found, and apart, from runs that aren't among those timed here. Atoms count as bonded within 1.22 times the sum of their covalent radii plus 0.1 Å, and hollows of different stacking aren't told apart.", "search": "The learned potential PET-MAD began 18 scans and 40 guesses with the bonds half made, and refined the lowest, which it also tried at 24 other places. Another learned potential climbed from 32 copies of the lowest tops. DFT tried 4 of the lowest paths, and a lower one may exist. Moves between sites and conformers are taken to be faster than the step. One calculator jumped between all these structures, which is the likely cause of any warning on its trajectory's energy.", "known_errors": ["Against 15 barriers of small molecules on Ru, Rh, Ir and NiAl, derived from measurements (three are those of functionals that match molecular beams, one of them RPBE), the mean absolute error was 0.41 eV (46% of the mean size) in rev-vdW-DF2, 0.50 (55%) in r²SCAN+rVV10, 0.35 (39%) in optB88-vdW and 0.16 (18%) in RPBE. On average rev-vdW-DF2 put the 7 from the gas 0.56 eV (77%) too low, the 5 splittings on the surface 0.29 eV (31%) too low and the 3 recombinations 0.28 eV (22%) too high. In rev-vdW-DF2, 29 differences between them of over 0.2 eV (0.87 on average) were 58% off, and 86% had the right sign. So rev-vdW-DF2 missed our pass mark (0.2 eV and 25%, with differences under 50% off and 85% right in sign). RPBE met it. Trends between faces are barely tested. No measured case had a halogen, a precursor or a large ligand, or was on Mo or a silicide.", "A random 162 steps were searched again on PET-MAD alone, about three times as hard and from another seed. In rev-vdW-DF2 its top was over 0.1 eV lower (about 14% of a typical barrier) in 24, and that much higher in 11. Only 10 of the lower ones were converged saddles that lead to the products, and those were at most 0.5 eV lower.", "As a test of the program alone, VASP made r²SCAN+rVV10 single points on the same structures for 1099 steps of smaller fragments without spin. Its barriers differed from our DFT code's by a mean 0.004 eV (0.6% of their mean size), and by at most 0.03."], "outcome": "The top is a saddle that was converged on DFT's forces, with a negative curvature along its mode. DFT relaxations from its two sides gave the structures before and after it. Those could stop at 0.05 eV/Å, so either may be a shelf and no true minimum.", "top_above_the_reactants_eV": {"rev-vdW-DF2": 0.76, "r²SCAN+rVV10": 0.9, "optB88-vdW": 0.67, "RPBE": 0.48, "range": "0.42 eV, 60% of their mean size (0.23 eV without RPBE)"}, "reaction_energy_eV": {"rev-vdW-DF2": -0.21, "r²SCAN+rVV10": -0.22, "optB88-vdW": -0.26, "RPBE": -0.61, "range": "0.40 eV, 123% of their mean size (0.05 eV without RPBE)", "signs": "agree"}, "rates": {"about": "By transition-state theory, at kT/h over the highest in free energy of the top and the two sides, with no tunnelling, diffusion or count of equivalent paths. Where two fragments meet, a constant is per site, and is to be multiplied by both coverages. The adsorbate's atoms vibrate harmonically on a rigid slab, with imaginary modes and those under 50 cm⁻¹ raised to that, which understates the entropy of what is loosely bound.", "°C": [200, 300, 400], "forward": {"rev-vdW-DF2_zero_point_change_to_the_top_eV": -0.04, "rev-vdW-DF2_prefactor_over_the_top_at_300_°C_per_s": "7.6e+13", "log10_rate_constant_per_s": {"rev-vdW-DF2": [6.1, 7.5, 8.5], "r²SCAN+rVV10": [4.6, 6.2, 7.4], "optB88-vdW": [7.0, 8.3, 9.2], "RPBE": [9.0, 10.0, 10.6], "range": [4.4, 3.8, 3.2], "range_without_RPBE": [2.4, 2.1, 1.8]}}, "backward": {"rev-vdW-DF2_zero_point_change_to_the_top_eV": -0.04, "rev-vdW-DF2_prefactor_over_the_top_at_300_°C_per_s": "1.4e+12", "log10_rate_constant_per_s": {"rev-vdW-DF2": [2.2, 4.0, 5.2], "r²SCAN+rVV10": [0.6, 2.6, 4.0], "optB88-vdW": [2.5, 4.2, 5.4], "RPBE": [0.9, 2.9, 4.3], "range": [1.9, 1.6, 1.4], "range_without_RPBE": [1.9, 1.6, 1.4]}}}, "in_rev-vdW-DF2": {"apart": {"cyclo[C(CH2CH3)(SiCl2)CHCHCHCH]*": "Si to 1 Co and 3 Si; C to 1 Si (×2); C to 1 Co and 1 Si (×2)", "(EtCp)*": "C to 1 Si; C to 1 Co and 1 Si (×2)", "SiCl2*": "Si to 1 Co and 1 Si"}, "along_the_path": {"before": {"eV_against_the_top_on_the_structures_mesh": -0.6, "parting_C8–Si9_Å": 1.94, "bonded": "Si to 1 Co and 2 Si; C to 1 Co; C to 1 Si"}, "top": {"eV_against_the_top_on_the_structures_mesh": 0.0, "parting_C8–Si9_Å": 2.7, "bonded": "Si to 1 Co and 2 Si; C to 1 Si (×2); C to 1 Co and 1 Si"}, "after": {"eV_against_the_top_on_the_structures_mesh": -0.24, "parting_C8–Si9_Å": 3.56, "bonded": "Si to 1 Co and 1 Si; C to 1 Si (×2); C to 1 Co and 1 Si"}}, "at_the_top": {"bonds_to_the_slab_Å": {"Si9–Co(s)": [2.16], "Si9–Si(s)": [2.74, 2.87], "C14–Si(s)": [2.0], "C16–Co(s)": [2.1], "C16–Si(s)": [2.26], "C18–Si(s)": [2.0]}, "own_bonds_Å": {"C1–C5": 1.54, "C5–C8": 1.52, "Si9–Cl10": 2.11, "Si9–Cl11": 2.09, "C8–C12": 1.38, "C12–C14": 1.47, "C14–C16": 1.55, "C8–C18": 1.5, "C16–C18": 1.54}, "bader_charge_e": -1.15, "bader_charges_e": {"C1": 0.03, "C5": 0.06, "C8": -0.11, "Si9": 1.5, "Cl10": -0.72, "Cl11": -0.73, "C12": -0.03, "C14": -0.49, "C16": -0.34, "C18": -0.5}, "work_function_eV": {"clean": 5.15, "with_it": 4.47}, "d_band_centre_of_the_bonded_atoms_when_clean_eV": -1.25, "largest_move_of_a_slab_atom_Å": 0.29, "wavenumbers_cm-1": "133i 32 46 64 85 103 122 126 133 147 164 190 222 241 283 335 366 430 463 507 514 589 615 717 768 792 826 869 914 936 977 986 1018 1023 1048 1051 1094 1137 1195 1226 1228 1289 1304 1358 1431 1443 1452 1463 2767 2939 2941 2962 2985 3003 3011 3042 3080", "structure_Å": "C1 0.00 0.00 5.16; H2 -0.44 0.17 6.15; H3 0.27 0.98 4.75; H4 0.93 -0.58 5.29; C5 -1.00 -0.73 4.25; H6 -1.23 -1.72 4.67; H7 -1.93 -0.16 4.22; C8 -0.40 -0.88 2.86; Si9 -2.56 -2.06 1.75; Cl10 -3.83 -0.71 2.78; Cl11 -2.58 -3.70 3.04; C12 0.65 -1.75 2.65; H13 0.79 -2.68 3.20; C14 1.67 -1.20 1.74; H15 2.67 -1.22 2.19; C16 1.16 0.22 1.40; H17 1.76 0.95 1.99; C18 -0.30 0.26 1.89; H19 -0.63 1.24 2.28; Co(s) -2.34 -2.04 -0.40; Si(s) -4.63 -2.10 -0.03; Si(s) -1.27 -0.04 0.16; Si(s) 2.01 -2.13 0.01; Co(s) 0.92 -0.13 -0.66; Si(s) 2.02 1.73 -0.03"}}, "notes": ["Whatever has over nine atoms other than H is in a wider cell than the rest. Each energy is taken against its own cell's clean slab."], "run_times": ["a search for a fragment's poses with the learned potential PET-MAD (163 atoms): 1,155 s on 16 vCPUs (AMD EPYC).", "a search for a step's saddles with the learned potential PET-MAD (163 atoms): 2,701 s on 16 vCPUs (AMD EPYC).", "rev-vdW-DF2 search for a saddle and its ends in our DFT code, with the learned potential PET-MAD choosing the steps, 2 runs (163 atoms): 887 to 3,079 s each on 16 vCPUs (AMD EPYC, Intel Xeon).", "rev-vdW-DF2 relaxation of a slab in our DFT code (144 atoms): 66 s on 16 vCPUs (AMD EPYC).", "rev-vdW-DF2 single point on a slab in our DFT code, with a search for lower electronic states, 3 runs (144 to 163 atoms): 41 to 811 s each on 16 vCPUs (AMD EPYC).", "r²SCAN+rVV10 single point on a slab in our DFT code, with a search for lower electronic states, 2 runs (144 to 163 atoms): 256 to 556 s each on 16 vCPUs (AMD EPYC).", "optB88-vdW single point on a slab in our DFT code, with a search for lower electronic states, 2 runs (144 to 163 atoms): 76 to 122 s each on 16 vCPUs (AMD EPYC).", "RPBE single point on a slab in our DFT code, with a search for lower electronic states, 2 runs (144 to 163 atoms): 65 to 76 s each on 16 vCPUs (AMD EPYC).", "searches for saddles and their ends with a learned potential, and not DFT (163 atoms): 22 s on one shared H100.", "rev-vdW-DF2 force constants of an adsorbate by finite differences in our DFT code, 4 runs (163 atoms): 851 to 1,246 s each on 16 vCPUs (AMD EPYC, Intel Xeon)."]}